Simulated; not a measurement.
{"formula": "Zr4Ru", "space_group": "I4/m", "property": "relaxed structure and formation energy", "method": {"name": "r²SCAN", "program": "dft", "known_error": "On alloys and other crystals with few anions or none in our tests, it missed measured formation enthalpies by 0.05 eV per atom and volumes by 1.5% on average. Its competing phases and elements may have used any of our builds. Put on one zero, their energies agreed within 0.13 meV per atom in nine of ten, but about one magnetic run in fifty ended in another state."}, "notes": ["A learned potential took the relaxation's first steps, and DFT finished it. No distortion of lower symmetry was looked for, except any that an order of spins or orbitals brings, so the crystal may be unstable against one.", "The hull is built from a list of measured and predicted phases of these elements, in the same method. Most of those were relaxed by a learned potential and then loosely by DFT, which in a few left the potential's cell as it was.", "In our tests the cohesive energies of 22 transition metals missed by 0.4 eV per atom on average, and a compound carries its elements' errors in proportion.", "The states at the Fermi level are averaged over about 0.1 eV.", "The formation energy is relative to ω-Zr (lower in r²SCAN than its usual form) and hcp Ru.", "Our list of phases has no other structure of this formula, so none was compared."], "structure": {"cell": {"a": 7.909, "c": 3.314}, "sites": [["Zr", "8h", 0.2238, 0.4147, 0], ["Ru", "2a", 0, 0, 0]], "relaxed_in": "r²SCAN", "before_relaxation": {"source": "a calculated one from the Alexandria database", "space_group": "I4/m", "cell": {"a": 7.932, "c": 3.309}, "sites": [["Zr", "8h", 0.2224, 0.4145, 0], ["Ru", "2a", 0, 0, 0]]}}, "values": {"formation_energy_eV_per_atom": -0.265, "energy_above_hull_meV_per_atom": 22, "cohesive_energy_eV_per_atom": 6.08, "band_gap_eV": 0.0, "states_at_fermi_level_per_eV_per_atom": 1.11, "unenhanced_sommerfeld_coefficient_mJ_per_K2_per_mol_of_atoms": 2.62, "density_g_per_cm3": 7.47, "volume_Å3_per_atom": 20.73, "magnetic_order": "none", "dimensions_of_bonding": 3, "is_polar": false, "nearest_neighbours_Å": {"Zr–Ru": 2.82}, "neighbours": {"Zr": "2 Ru at 2.82 Å (72° apart) and 11 Zr (10 at 3.11 to 3.31 and 1 at 3.79 Å) [1 more Ru at 3.73 Å]", "Ru": "8 Zr at 2.82 Å [cube]"}, "shortest_distances_of_other_pairs_Å": {"Ru–Ru": 3.31}, "lowest_mixture_of_other_formulas": [{"formula": "Zr", "share_of_atoms": 0.6}, {"formula": "ZrRu", "space_group": "Pm-3m", "share_of_atoms": 0.4, "formation_energy_eV_per_atom": -0.72, "structure_is_from": "the Materials Project"}], "energy_above_that_mixture_meV_per_atom": 22}, "notes_on_the_results": {"notes": ["The relaxed crystal is itself among the listed phases, one from Alexandria.", "No lower state came from starting with parallel or opposed spins."]}, "run_times": {"relaxation_and_ground_state": ["The learned potential PET-MAD, first guess at the structure, which DFT may not use (5 atoms): 13 s on 4 vCPUs (AMD EPYC).", "r²SCAN single point, 15 runs: from 5 s to 39 s (both of those: 5 atoms, 375 k-points, spin-polarised, light settings) on 4 vCPUs, summing to 4.5 min.", "r²SCAN single point, 3 runs (spin-polarised, light settings): from 9 s to 13 s (both of those: 10 atoms, 192 k-points) on 16 vCPUs (Intel Xeon), summing to 34 s.", "r²SCAN relaxation, 2 runs (5 atoms): 11 s (375 k-points, 5 steps) and 20 s (1,029 k-points, 4 steps) on 4 vCPUs (Intel Xeon 6975P-C).", "r²SCAN single point with band energies (5 atoms, 648 k-points, bands at 317 k-points): 11 s on 4 vCPUs (AMD EPYC 9R45).", "Together these used 31 vCPU-minutes."]}}